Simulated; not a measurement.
{"formula": "DyNiSb", "space_group": "F-43m", "property": "elastic stiffness", "method": {"name": "r²SCAN, from the stresses under strains of about 1% with the atoms relaxed, at 0 K", "program": "our DFT code", "known_error": "In our tests of r²SCAN on semiconductors and insulators without moments, the bulk modulus was typically 6% from the measured one (167 crystals), and the shear modulus 4%, mostly too high (57)."}, "notes": ["The constants are the independent ones, in Voigt's notation.", "The first three moduli are a polycrystal's, as Hill's means of Reuss's and Voigt's bounds, and they give the sound speeds and the Debye temperature. The hydrostatic bulk modulus is a single crystal's, in the limit of zero pressure. The minimum conductivity is Cahill's estimate of what vibrations alone would carry in the same solid fully disordered, at high temperature, and isn't the crystal's.", "An elastically stable crystal can still have unstable vibrations.", "With 4f held in the core, any softening from those electrons' order or their response to a strain is left out. In our tests on 19 such crystals of trivalent lanthanides, eight of them elements, the bulk modulus was typically 4% from the measured one.", "The values leave out spin–orbit coupling.", "The remaining notes are on the crystal's structure and ground state.", "Dy is calculated as trivalent, with its 4f electrons held in the core, so their moment and levels are left out. Its PAW file is pslibrary's, regenerated with an added f projector that was set by agreement with VASP.", "The ground state's values with spin–orbit coupling are our DFT code's without it, plus the changes that VASP finds in r²SCAN, since our DFT code can't add it with our PAW files that hold 4f electrons in the core."], "caution": "The crystal's structure or ground state is in some doubt; see the notes after the results.", "structure": {"cell": {"a": 6.309}, "sites": [["Dy", "4a", 0, 0, 0], ["Ni", "4c", 0.25, 0.25, 0.25], ["Sb", "4b", 0.5, 0.5, 0.5]], "relaxed_in": "r²SCAN", "starting_structure": "a measured one from the Crystallography Open Database"}, "values": {"bulk_modulus_GPa": 101, "shear_modulus_GPa": 63.3, "young_modulus_GPa": 157, "poisson_ratio": 0.24, "elastically_stable": true, "elastic_constants_GPa": {"C11": 211, "C12": 45.8, "C44": 53.1}, "density_g_per_cm3": 9.07, "hydrostatic_bulk_modulus_GPa": 101, "bulk_modulus_bounds_GPa": [101, 101], "shear_modulus_bounds_GPa": [61.8, 64.8], "universal_anisotropy_index": 0.24, "bulk_over_shear_modulus": 1.59, "young_moduli_along_x_y_z_GPa": [194, 194, 194], "linear_compressibilities_along_x_y_z_per_TPa": [3.31, 3.31, 3.31], "longitudinal_sound_speed_km_per_s": 4.52, "transverse_sound_speed_km_per_s": 2.64, "mean_sound_speed_km_per_s": 2.93, "debye_temperature_K": 317, "minimum_lattice_thermal_conductivity_W_per_m_K": 0.72}, "ground_state": {"method": "r²SCAN", "program": "our DFT code", "energy_above_hull_meV_per_atom": 0, "magnetic_order_without_4f_moments": "none"}, "notes_on_the_results": {"notes": ["The remaining notes are on the crystal's structure and ground state.", "Learned potentials relaxed some other structures of this formula and put them higher, and DFT didn't calculate them, so one may still be lower.", "Without spin–orbit coupling, a narrow gap in r²SCAN of a compound of Sb, Te, Hg or Tl can be too wide as well as too narrow."]}, "run_times": {"this_property": ["Our DFT code, r²SCAN relaxation in a fixed cell for the elastic constants, 2 runs (3 atoms, 17×17×17 k-mesh, 5 steps): 64 to 97 s each on 16 vCPUs (AMD EPYC)."]}}